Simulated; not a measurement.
{"formula": "Zr2Ti4Co3N3", "space_group": "C2/c", "property": "relaxed structure and formation energy", "method": {"name": "r²SCAN", "program": "dft", "known_error": "On magnetic metals in our tests, it missed measured formation enthalpies by 0.08 eV per atom and volumes by 2% on average. Its competing phases and elements may have used any of our builds. Put on one zero, their energies agreed within 0.13 meV per atom in nine of ten, but about one magnetic run in fifty ended in another state."}, "notes": ["A learned potential took the relaxation's first steps, and DFT finished it. No distortion of lower symmetry was looked for, except any that an order of spins or orbitals brings, so the crystal may be unstable against one.", "The hull is built from a list of measured and predicted phases of these elements, in the same method. Most of those were relaxed by a learned potential and then loosely by DFT, which in a few left the potential's cell as it was.", "In our tests the cohesive energies of 22 transition metals missed by 0.4 eV per atom on average, and a compound carries its elements' errors in proportion.", "The states at the Fermi level are averaged over about 0.1 eV.", "A label such as Ti1 counts that element's sites, in the structure's order.", "Our list of phases has no other structure of this formula, so none was compared.", "r²SCAN can give a metal moments that are too large, or that the real one lacks, and can choose the wrong order."], "caution": "Some of these results are doubtful; see the notes after them.", "structure": {"cell": {"a": 8.986, "b": 5.223, "c": 13.112, "beta": 103.48}, "sites": [["Zr", "8f", 0.0418, 0.0834, 0.8792], ["Ti", "8f", 0.1128, 0.4118, 0.0881], ["Ti", "8f", 0.2234, 0.4176, 0.4117], ["Co", "4e", 0, 0.4204, 0.25], ["Co", "8f", 0.2471, 0.1635, 0.25], ["N", "4c", 0.25, 0.25, 0], ["N", "8f", 0.0836, 0.2514, 0.4996]], "relaxed_in": "r²SCAN", "before_relaxation": {"source": "a calculated one from the Open Quantum Materials Database", "space_group": "C2/c", "cell": {"a": 9.028, "b": 5.207, "c": 12.998, "beta": 103.46}, "sites": [["Zr", "8f", 0.0424, 0.0838, 0.8778], ["Ti", "8f", 0.1128, 0.4122, 0.0905], ["Ti", "8f", 0.2223, 0.4172, 0.4094], ["Co", "4e", 0, 0.4196, 0.25], ["Co", "8f", 0.2477, 0.1633, 0.25], ["N", "4c", 0.25, 0.25, 0], ["N", "8f", 0.0833, 0.2497, 0.5]]}}, "values": {"formation_energy_eV_per_atom": -1.095, "energy_above_hull_meV_per_atom": 87, "cohesive_energy_eV_per_atom": 5.98, "band_gap_eV": 0.0, "states_at_fermi_level_per_eV_per_atom": 0.49, "unenhanced_sommerfeld_coefficient_mJ_per_K2_per_mol_of_atoms": 1.16, "density_g_per_cm3": 6.58, "volume_Å3_per_atom": 12.47, "magnetic_order": "antiferromagnetic", "kind_of_order_is_decided_in_this_method": false, "net_moment_μB_per_formula_unit": 0.0, "dimensions_of_bonding": 3, "is_polar": false, "nearest_neighbours_Å": {"Ti–N": 2.05, "Zr–N": 2.32, "Ti–Co": 2.54}, "neighbours": {"Zr": "3 N (2 at 2.32 and 1 at 2.33 Å), 8 Ti at 2.99 to 3.17 Å, 6 Co at 3.04 to 3.12 Å and 2 Zr at 3.30 and 3.53 Å", "Ti1 and Ti2": "3 N at 2.05 to 2.09 Å, 3 Co at 2.54 to 2.56 Å, 5 Ti at 2.85 to 3.02 Å and 4 Zr at 2.99 to 3.17 Å", "Co1 and Co2": "4 Ti at 2.54 to 2.56 Å, 4 Co at 2.59 to 2.61 Å and 4 Zr at 3.04 to 3.12 Å", "N1 and N2": "4 Ti at 2.05 to 2.09 Å and 2 Zr at 2.32 to 2.33 Å [NTi₄Zr₂ octahedron, angles 86 to 99°]"}, "lowest_mixture_of_other_formulas": [{"formula": "TiCo", "space_group": "Pm-3m", "share_of_atoms": 0.452, "formation_energy_eV_per_atom": -0.408, "structure_is_from": "the Materials Project"}, {"formula": "ZrN", "space_group": "P6_3/mmc", "share_of_atoms": 0.321, "formation_energy_eV_per_atom": -1.953, "structure_is_from": "our own calculations"}, {"formula": "Ti6N5", "space_group": "C2/m", "share_of_atoms": 0.197, "formation_energy_eV_per_atom": -1.854, "structure_is_from": "Alexandria"}, {"formula": "Zr6Co23", "space_group": "Fm-3m", "share_of_atoms": 0.031, "formation_energy_eV_per_atom": -0.195, "structure_is_from": "the Materials Project"}], "energy_above_that_mixture_meV_per_atom": 87}, "notes_on_the_results": {"notes": ["Through its 3 N, Zr shares edges with 1 Zr and 2 Ti, and corners with 1 Zr (Zr–N–Zr 180°) and 8 Ti. Through its 3 N, each Ti shares edges with 1 Zr and 2 Ti, and corners with 4 Zr and 5 Ti (Ti–N–Ti 92 to 180°). That count leaves out Co.", "The formation energy is relative to ω-Zr (lower in r²SCAN than its usual form), ω-Ti (lower in r²SCAN than its usual form), ferromagnetic fcc Co (lower in r²SCAN than its usual form) and N₂ molecules.", "The ZrN in the mixture lies 16 meV per atom below a measured form, which is in space group Fm-3m (COD 1538058).", "The magnetic order is undecided, since the lowest states are too close to rank with confidence.", "In its magnetic order, a distortion strains the crystal by up to 0.7%, which is averaged out in the structure that is given."]}, "run_times": {"relaxation_and_ground_state": ["The learned potential PET-OMat, first guess at the structure, which DFT may not use (24 atoms): 10 s on 4 vCPUs (Intel Xeon).", "r²SCAN single point (24 atoms, 36 k-points, spin-polarised): 68 s on 4 vCPUs (Intel Xeon).", "r²SCAN single point, 32 runs: from 10 s (24 atoms, 120 k-points, light settings) to 2.9 min (24 atoms, 300 k-points, spin-polarised) on 16 vCPUs (Intel Xeon), summing to 38 min.", "r²SCAN relaxation, 8 runs: from 35 s (24 atoms, 147 k-points, 6 steps) to 3.8 min (24 atoms, 147 k-points, spin-polarised, 5 steps) on 16 vCPUs (Intel Xeon), summing to 16 min.", "r²SCAN single point with band energies, 2 runs (24 atoms, 300 k-points, spin-polarised): 6.5 min (bands at 220 k-points) and 8.0 min (bands at 219 k-points) on 16 vCPUs (Intel Xeon).", "Together these used 18 vCPU-hours."]}}